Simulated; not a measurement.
{"film": "amorphous In–Ga–Zn oxide (In:Ga:Zn = 4:2:3)", "defect": "one added H", "method": "Plane-wave PAW DFT in VASP 6.6.1, with the potentials In_d, Ga_d_GW, Zn, O and H, at 450 eV, in a periodic amorphous cell of about 72 metal atoms, made self-consistent at the one k-point (¼, ¼, ¼). Each run begins with a rough one in PBEsol, which in a charged cell gives a BRMIX warning, as it starts from neutral atoms. Every run is a single point at a structure that r²SCAN relaxed in our DFT code, in a cell that a learned potential had quenched. A defect's structure is a minimum from a search about one site. It needn't be the lowest there, nor its charge the stable one. The cell has one defect for about 100 O, and a uniform background cancels any charge. Its O are matched to the perfect film's by the least movement, which also names any vacant site, and a distance from the defect is from the nearest of that site and its H. r²SCAN and LAK are meta-GGAs, and HSE06 is a screened hybrid. A shift is a core electron's binding energy, as XPS sees it, less its element's mean in the perfect cell. An initial-state shift has no hole, and is that of the depth of r²SCAN's 1s level, for the metals too. A shift with the hole comes from the cost in total energy of taking an electron from one atom's O 1s, In 3d, Ga 2p or Zn 2p shell and out of the cell, while the valence electrons relax, without spin, and the atoms and the other core electrons are held. That cost less the 1s level's depth is set against its mean over eight O, or two atoms of that metal, drawn at random from the perfect cell, and the difference is added to the initial-state shift. A defect's cell is aligned with the perfect one on the levels of the half of the atoms that lie furthest from the defect. The atoms described are any hydroxyl's O, the nearest metal to any H on metal and, where electrons are trapped, the nearby metal or pair of metals whose spheres gain most s electrons in r²SCAN. Beside an H, those must also match the metals that hold the electrons in our DFT code. If that leaves no O or no metal, the most changed one is added, which is that within 4 Å whose 1s level the defect moves most, up or down. In, Ga and Zn count as bonded to O within 2.65, 2.35 and 2.5 Å, and to H within 2.45, 2.2 and 2.25, and H to O within 1.3.", "film's_making": "The film is modelled by 6 cubic, periodic and stoichiometric cells of 168 atoms, with no surface and no hydrogen of their own. A learned potential cooled each from a melt, at 10 K/ps from 1,900 to 700 K, at no pressure. 2 more of this film's cells were dropped for beginning to crystallise. r²SCAN relaxed the cells to zero pressure, though a cube keeps a shear stress of about 1 GPa, and aged them: it put a vacancy (neutral, and +2) or a proton at each O, or a hydride beside each metal atom, relaxed, undid that and relaxed again, and kept any form that was over 0.04 eV lower with no O–O or metal–metal bond. A wider search can still find lower ones. A sputtered or ALD film isn't made so, and its structure may differ.", "known_errors": "An initial-state shift can have the wrong sign beside a defect: in our first 450 or so defects, r²SCAN's hole added 0.4 to 1.0 eV at a hydroxyl, and took 0.3 to 1.0 eV from a metal with trapped electrons, 0.2 ± 0.1 from a hydride's metal and 0.1 ± 0.2 from an O beside a vacancy. Beside a charged defect that was alone, with no free carriers, the shifts would be roughly 0.2 eV higher for each positive charge and lower for each negative one, which can be 100% of them, and that isn't added. The few drawn atoms leave the zero of the shifts with a hole unsure by about 0.04 eV, or 8% of a shift of 0.5 eV. In five defects' cells, a cutoff of 600 eV or four k-points moved r²SCAN's shifts by at most 0.01 eV, or 2% of their mean size. Between gases, such shifts were within about 5% of those of PySCF with all electrons, though each metal had only two or three gases. No larger cell was tried, and no second code has repeated a film.", "lab_check": "Against hydroxyls' measured O 1s shifts in eight crystalline hydroxides and oxyhydroxides, r²SCAN's were 14% (0.16 eV) off on average, mostly too small, which passes our bar of 25%. LAK's and HSE06's were 12% off. In amorphous InGaZnO₄, ZnGa₂O₄ and ZnAl₂O₄, seven separations of O 1s from a metal's line, less the same in that metal's own oxide, were 92% (0.23 eV) off in r²SCAN, which misses that bar, though the sources themselves scatter by 0.1 to 0.3 eV. The shifts of metal–metal bonds in GaSe and InSe had the right sign and were 33% too small, but are too few for a test. No shift at a vacancy or a hydride was checked.", "series": "XPS shifts: added H atoms in amorphous In–Ga–Zn oxide (In:Ga:Zn = 4:2:3)", "cell": {"name": "cell 4, site 80", "atoms_with_no_defect": "In32 Ga16 Zn24 O96", "side_Å": 12.96, "film's_density_g/cm³": 6.04}, "charge": "−1", "hydrogen_is": "H on metal", "atoms_within_4_Å_of_the_defect_or_described_below,_by_their_numbers_in_this_cell,_xyz_in_Å": "H 168: 0.00 0.00 0.00; In 12: 0.68 -0.99 -1.31; Zn 68: -1.27 -0.34 1.26; O 96: -2.33 0.35 -0.34; O 139: 2.49 -0.61 -0.15; O 101: 0.09 0.19 2.59; Ga 35: -1.66 1.91 -1.13; In 30: 2.27 -0.14 1.86; O 150: -0.76 -2.30 1.78; Zn 55: 0.76 2.63 1.29; O 152: -0.62 1.59 -2.55; O 166: -0.85 2.94 0.27; O 80: 0.83 -3.06 -0.61; O 75: -0.82 -1.74 -2.62; O 149: 1.67 -0.42 -3.04; In 5: -2.72 -1.03 -2.05; Zn 64: 1.18 -3.20 1.30; O 123: 2.40 1.87 2.06; O 151: -2.46 -2.74 -0.70; O 72: -2.96 -0.21 2.29; O 113: 1.83 -1.99 2.75", "about_this_form": ["The perfect film here is a lower form of the cell, to which the search for this defect led, though the drawn atoms are the first form's.", "This form came from a search for H on metal, which usually isn't the lowest at this charge: in r²SCAN a hydroxyl beside a metal–metal bond is often lower."], "atoms": [{"line": "O 1s of atom 96", "is": "the most changed O within 4 Å", "neighbours_(and_how_many_O_each_metal_has)": "Ga at 1.87 Å (4 O), Zn at 2.04 Å (4 O), In at 2.19 Å (6 O), In at 2.23 Å (6 O)", "from_the_defect_Å": 2.38, "in_the_perfect_film": "Ga at 1.90 Å (4 O), Zn at 1.95 Å (4 O), In at 2.19 Å (5 O), In at 2.35 Å (6 O)", "moved_from_there_Å": 1.19, "initial-state_shift_in_r²SCAN_eV": 0.23, "of_which_the_change_from_the_perfect_film_eV": -0.61, "shift_with_the_hole_eV": {"r²SCAN": 0.17, "LAK": 0.16, "HSE06": 0.18}}, {"line": "In 3d of atom 12", "is": "the nearest metal to an H on metal", "neighbours": "O at 2.07, 2.12, 2.18 and 2.19 Å; H at 1.78 Å; nearest metal Zn at 3.20 Å", "from_the_defect_Å": 1.78, "in_the_perfect_film": "O at 2.07, 2.12, 2.13, 2.18 and 2.19 Å; nearest metal Zn at 3.19 Å", "moved_from_there_Å": 0.17, "initial-state_shift_in_r²SCAN_eV": 0.08, "of_which_the_change_from_the_perfect_film_eV": -0.2, "shift_with_the_hole_eV": {"r²SCAN": -0.05, "LAK": -0.09, "HSE06": -0.04}}], "other_atoms_within_4_Å": {"columns": "the atom (and its neighbours), its distance from the defect in Å, its initial-state shift in r²SCAN, and the change in that from the perfect film, in eV", "rows": ["Zn 68 (4 O and 1 H, was 4 O) 1.82 0.30 0.16", "O 139 (In2Ga) 2.57 0.08 -0.51", "O 101 (In2GaZn) 2.60 -0.19 -0.12", "Ga 35 (4 O) 2.77 -0.33 -0.38", "In 30 (5 O) 2.93 0.36 -0.04", "O 150 (InZn3) 3.00 0.05 -0.14", "Zn 55 (4 O) 3.02 0.13 -0.02", "O 152 (InGa) 3.06 -0.53 -0.01", "O 166 (In2GaZn) 3.08 0.18 -0.27", "O 80 (In3Zn) 3.23 0.28 -0.10", "O 75 (In2Zn, was In3Zn) 3.25 -0.11 -0.05", "O 149 (InGaZn) 3.49 -0.05 -0.05", "In 5 (6 O) 3.56 -0.25 -0.20", "Zn 64 (5 O) 3.65 0.36 -0.03", "O 123 (InGaZn) 3.67 -0.09 0.00", "O 151 (In3Zn) 3.75 -0.37 -0.10", "O 72 (In2GaZn) 3.75 -0.24 -0.30", "O 113 (In2Zn2) 3.86 0.42 -0.09"]}, "initial-state_shifts_in_r²SCAN_of_the_cell's_96_O": {"mean_change_from_the_perfect_film_of_the_13_within_4_Å_eV": -0.18, "greatest_eV": {"here": 0.88, "at_the_same_sites_in_the_perfect_film": 0.85}, "number_over_+0.8_eV": {"here": 2, "at_the_same_sites_in_the_perfect_film": 2}}, "rough_addition_to_the_shifts_beside_the_defect_if_it_were_alone,_with_no_background_or_free_carriers,_as_a_point_charge_in_the_film's_calculated_static_permittivity_eV": -0.2, "mean_seconds_for_one_hole_on_16_vCPUs,_with_the_last_two_starting_from_r²SCAN's_orbitals": {"the start in PBEsol": 266, "r²SCAN": 464, "LAK": 632, "HSE06": 2982}, "run_times": ["r²SCAN ground state, with core levels and field gradients, in VASP, 2 runs (168 to 169 atoms): 623 to 671 s each on 16 vCPUs (AMD EPYC).", "single points with a core hole in r²SCAN, then LAK, then HSE06, in VASP, 2 runs (169 atoms): 3,741 to 4,950 s each on 16 vCPUs (AMD EPYC, Intel Xeon).", "LAK ground state, with core levels and field gradients, in VASP (169 atoms): 792 s on 16 vCPUs (Intel Xeon).", "HSE06 ground state, with core levels and field gradients, in VASP (169 atoms): 3,125 s on 16 vCPUs (AMD EPYC)."]}